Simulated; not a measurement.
{"formula": "YMg3Ir", "space_group": "P2_1/m", "property": "Mössbauer parameters", "of": {"nucleus": "193Ir"}, "method": {"name": "r²SCAN", "program": "dft", "known_error": "These runs use's own PAW data, which differ from the ground state's."}, "notes": ["Spin–orbit coupling is left out, which can move the gradients at and beside Ir. In our tests it moved some heavy elements' by next to nothing, and Bi's in Bi₂Se₃ by over half."], "values": {"sites": {"Ir": {"isomer_shift_mm_per_s": 1.35, "quadrupole_splitting_mm_per_s": 4.2, "Vzz_1e21_V_per_m2": 26.6, "asymmetry": 0.4, "Vzz_axis": "towards a neighbouring Y"}}}, "structure": {"cell": {"a": 5.359, "b": 5.818, "c": 7.297, "beta": 105.52}, "sites": [["Y", "2e", 0.1135, 0.25, 0.4095], ["Mg", "2e", 0.0086, 0.25, 0.8901], ["Mg", "4f", 0.4872, 0.5028, 0.7897], ["Ir", "2e", 0.672, 0.25, 0.5356]], "relaxed_in": "r²SCAN", "starting_structure": "a calculated one from the Alexandria database"}, "ground_state": {"method": "r²SCAN", "program": "dft", "energy_above_hull_meV_per_atom": 40, "magnetic_order": "none"}, "notes_on_the_results": {"notes": ["The parameters are for atoms at rest. Velocities are for the γ ray of 73 keV. The splitting has the sign of eQVzz, for the ground level's tabulated quadrupole moment Q of +751 mb (Stone, IAEA, INDC(NDS)-0833, 2021).", "By Löwdin's projections in the DFT code, Ir's d orbitals hold 8.49 electrons, and dxy + dx²−y² − (dxz + dyz)/2 − dz² is +0.05, with z along the axis of Vzz. These counts move charge from anions to cations, so they compare only between sites with like neighbours, and to about 0.03 electron. A positive imbalance makes Vzz more positive, but uneven p orbitals, which aren't counted, often outweigh it.", "The isomer shift is against Ir metal, from the density at the nucleus by a straight line that is fitted to the measured shifts of 7 sites. So few sites make the known error itself unsure, and five of them are complex ions, which we calculated in salts of our own choice."]}, "run_times": {"this_property": ["r²SCAN single point with electric field gradients (10 atoms, 1,760 k-points): 3.6 min on 16 vCPUs (Intel Xeon).", "r²SCAN single point with electric field gradients on a coarser k-mesh as a check (10 atoms, 840 k-points): 2.8 min on 4 vCPUs (Intel Xeon).", "r²SCAN single point (10 atoms, 420 k-points): 14 s on 16 vCPUs (AMD EPYC).", "Together these used 73 vCPU-minutes."]}}